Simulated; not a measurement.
{"formula": "Ga7AlAs8", "space_group": "F-43m", "property": "a dopant's or impurity's charge states, levels and formation energy", "of": {"defect": "interstitial Pt"}, "series": ["Guests between the atoms in Ga7AlAs8 (F-43m)", "Pt between the atoms in different crystals"], "results": {"r²SCAN": {"method": {"name": "r²SCAN supercell at one k-point, searched from several starting structures in PBEsol, corrected for its size, and set against HSE06's band edges, with the energies of the states that are stable or nearly so from a larger supercell of 128 atoms at four k-points", "program": "VASP 6.6.1 for the supercells and the alignment of the band edges, and our DFT code for the host's permittivities, gap in HSE06 and competing phases, with our own scripts for the search, the relaxations and the size correction", "known_error": "As it's run here, against 10 measured levels of interstitials (all in Si or Ge), this method was 0.08 eV off on average, or 7% of the gap (18% at worst), where guessing mid-gap is 27% off. Any that it didn't find in the gap (2) count as at its edge. That passed our mark. As it's run here, against 33 measured levels of 4d and 5d metals on a site (21 in Si or Ge), this method was 0.18 eV off on average, or 14% of the gap (35% at worst), and mostly too high, where guessing mid-gap is 26% off. Any that it didn't find in the gap (5) count as at its edge. That passed our mark. The tests of the method as it's run here weren't blind: the calculation, and our rules for which values count, were refined after results on those cases had been seen, though nothing was fitted to them. Formation energies were checked only for 8 interstitial 3d metals in Si, and were 0.43 eV (16%) from measured ones on average, and mostly too low.", "formation_energies": "They are VASP's, all lowered by 0.02 eV, which is our DFT code's difference from it on single points at a charge of 0, each with its own elements. That is because VASP's PAW files here are lighter."}, "values": {"host_band_gap_in_HSE06_eV": 1.48, "stable_charges": [1, 0], "further_charges_may_be_stable": true, "transition_levels": [{"charges": "+1/0", "below_conduction_band_eV": 1.33}], "formation_energy_with_fermi_level_at_valence_band_top_eV": {"+1": 2.78, "0": 2.93}, "formation_energy_with_fermi_level_in_mid_gap_eV": 2.93, "growth_for_these_energies": {"favours_the_defect": "most", "chemical_potentials_from_elements_at_0_K_eV": {"Pt": -1.24}, "in_equilibrium_with": ["solid PtAs₂ from the Materials Project", "solid AlAs from the Materials Project", "solid PtAl from the Materials Project"]}, "unpaired_electrons": {"+1": 1, "0": 0}}, "bader_charges": {"method": "Bader's partition of r²SCAN's density in our DFT code, on VASP's structures and spins, in units of e. They are usually much smaller than formal charges.", "by_the_cell's_charge": {"+1": {"guest": -0.78, "nearest_neighbours": [{"element": "Ga", "count": 2, "mean_charge": 0.77, "in_the_perfect_crystal": 0.77}, {"element": "Al", "count": 1, "mean_charge": 2.13, "in_the_perfect_crystal": 2.1}, {"element": "As", "count": 3, "mean_charge": -0.74, "in_the_perfect_crystal": -0.99}]}, "0": {"guest": -0.82, "nearest_neighbours": [{"element": "Ga", "count": 2, "mean_charge": 0.77, "in_the_perfect_crystal": 0.77}, {"element": "Al", "count": 1, "mean_charge": 2.14, "in_the_perfect_crystal": 2.1}, {"element": "As", "count": 3, "mean_charge": -0.82, "in_the_perfect_crystal": -0.99}]}}}, "second_code": {"method": "Our DFT code repeated the stable states in r²SCAN as single points on VASP's structures and spins, with its own PAW files and its own energies of the elements. It then searched each for a lower electronic state, with the spin free and the atoms held. The structures, the band edges, any change in a larger supercell and any hydrogen-like estimate are taken from the first calculation, so those aren't checked.", "levels_above_valence_band": {"(+1/0)": {"difference_as_percent_of_the_gap": 0.1}}, "formation_energy_from_the_elements_in_mid_gap": {"VASP_eV": 1.72, "difference_as_percent": -1.3}, "search_by_charge": {"+1": "It found no state more than 0.05 eV lower.", "0": "It found no state more than 0.05 eV lower."}}}, "HSE06": {"method": {"name": "HSE06 supercell at one k-point, with the atoms relaxed from where r²SCAN left them after a search in PBEsol, and corrected for its size, with r²SCAN's changes of energy in a larger supercell of 128 atoms at four k-points", "program": "Our DFT code, after the semilocal runs in VASP 6.6.1, with our own scripts for the search, the relaxations and the size correction", "known_error": "As it's run here, against 9 measured levels of interstitials (all in Si or Ge), this method was 0.13 eV off on average, or 12% of the gap (28% at worst), where guessing mid-gap is 26% off. Any that it didn't find in the gap (2) count as at its edge. That missed our pass mark, since it lacked over a fifth of the levels. It gave no value for 1 more. As it's run here, against 33 measured levels of 4d and 5d metals on a site (21 in Si or Ge), this method was 0.12 eV off on average, or 10% of the gap (32% at worst), and mostly too high, where guessing mid-gap is 26% off. Any that it didn't find in the gap (6) count as at its edge. That passed our mark. The tests of the method as it's run here weren't blind: the calculation, and our rules for which values count, were refined after results on those cases had been seen, though nothing was fitted to them."}, "values": {"host_band_gap_eV": 1.48, "stable_charges": [1, 0], "further_charges_may_be_stable": true, "transition_levels": [{"charges": "+1/0", "above_valence_band_eV": null, "below_conduction_band_eV": null}]}}, "DD-RSH-CAM": {"method": {"name": "DD-RSH-CAM supercell at one k-point, with the atoms relaxed from where r²SCAN left them after a search in PBEsol, and corrected for its size, with r²SCAN's changes of energy in a larger supercell of 128 atoms at four k-points", "program": "Our DFT code, after the semilocal runs in VASP 6.6.1, with our own scripts for the search, the relaxations and the size correction", "known_error": "As it's run here, against 9 measured levels of interstitials (all in Si or Ge), this method was 0.23 eV off on average, or 20% of the gap (54% at worst), and mostly too high, where guessing mid-gap is 26% off. Any that it didn't find in the gap (2) count as at its edge. That missed our pass mark, since it lacked over a fifth of the levels. It gave no value for 1 more. As it's run here, against 31 measured levels of 4d and 5d metals on a site (21 in Si or Ge), this method was 0.17 eV off on average, or 13% of the gap (32% at worst), and mostly too high, where guessing mid-gap is 25% off. Any that it didn't find in the gap (6) count as at its edge. That passed our mark. It gave no value for 2 more. The tests of the method as it's run here weren't blind: the calculation, and our rules for which values count, were refined after results on those cases had been seen, though nothing was fitted to them."}, "values": {"host_band_gap_eV": 1.71, "stable_charges": [1, 0], "further_charges_may_be_stable": true, "transition_levels": [{"charges": "+1/0", "above_valence_band_eV": null, "below_conduction_band_eV": null}]}}}, "formation_energy_from_the_elements_in_mid_gap": {"about": "The guest comes from its element at 0 K, and any atom that it replaces returns to its own, so no compound limits their chemical potentials. The Fermi level is in the middle of HSE06's gap, and each method has its own lowest charge there. The elements have r²SCAN's structures and magnetic orders in each method, but for weak moments and moves worth under 0.05 eV, and any change that r²SCAN found in a larger supercell is added in each. Unless it's noted otherwise, the r²SCAN and rev-vdW-DF2 values are VASP's, shifted by our DFT code's difference from it on single points in r²SCAN. The HSE06 value comes from the same code and supercells as its levels, with no dispersion forces. The rev-vdW-DF2 value comes from single points in VASP on r²SCAN's structures and spins, at each charge within 0.5 eV of the lowest in r²SCAN. HSE06's and rev-vdW-DF2's formation energies haven't been checked against measurements. HSE06's value rests on elemental Pt, and a hybrid is poorly suited to a metal with partly filled d bands.", "r²SCAN": {"program": "VASP, shifted towards our DFT code", "charge": 0}, "HSE06": {"program": "our DFT code", "charge": 0, "energy_eV": 1.44, "by_charge_with_fermi_level_at_valence_band_top_eV": {"0": 1.44}}, "rev-vdW-DF2": {"program": "VASP, shifted towards our DFT code", "charge": 0, "energy_eV": 1.78}}, "explaining_quantities": {"about": "These are for the first supercell, and the charges that came out stable, except those whose energy is only an estimate. Each functional relaxes from the last one's structure, and stops once it's predicted to gain under 8 meV more (16 in r²SCAN, after its first step), so distances may be a few hundredths of an Å off its own minimum, or still the last one's. One k-point can split bonds that should be equal, by as much as 6% for a soft centre in a narrow gap, and so a splitting of that size doesn't show a real distortion. A guest's move off its site may be false too. Orbitals are Kohn–Sham ones at the supercell's one k-point, which misses the band edges, and count from that functional's own valence-band top with no correction for the cell's charge, so they aren't transition levels. The nearest atoms needn't all be bonded.", "host_band_edges_on_r²SCAN's_structure_with_the_mean_potentials_aligned": {"r²SCAN": {"valence_band_top_eV": 0.0, "conduction_band_bottom_eV": 1.06}, "HSE06": {"valence_band_top_eV": -0.17, "conduction_band_bottom_eV": 1.31}}, "host_static_permittivity_in_r²SCAN_principal_values": [13.1, 13.1, 13.1], "r²SCAN": {"moments_and_shares": "within VASP's atomic spheres", "by_charge": {"+1": {"nearest_atoms_Å": {"As": [2.48, 2.5, 2.5], "Ga": [2.48, 2.53], "Al": [2.51]}, "the_cell's_moment_μB": 1, "moment_on_the_guest_μB": 0.15, "highest_filled_orbital": {"eV": 0.03, "percent_on_the_guest": 16}, "lowest_empty_orbital": {"eV": 0.29, "percent_on_the_guest": 23}}, "0": {"nearest_atoms_Å": {"Ga": [2.42, 2.52], "As": [2.49, 2.51, 2.55], "Al": [2.5]}, "largest_move_of_a_host_atom_Å": 0.24, "the_cell's_moment_μB": 0, "highest_filled_orbital": {"eV": 0.11, "percent_on_the_guest": 19}, "lowest_empty_orbital": {"eV": 1.56, "percent_on_the_guest": 4}}}}, "HSE06": {"moments_and_shares": "Hirshfeld's and Voronoi's, in our DFT code", "by_charge": {"+1": {"is_settled": false, "nearest_atoms_Å": {"As": [2.47, 2.5, 2.5], "Ga": [2.49, 2.54], "Al": [2.51]}, "largest_move_of_a_host_atom_Å": 0.2, "the_cell's_moment_μB": 1, "moment_on_the_guest_μB": 0.17, "highest_filled_orbital": {"eV": 0.0, "percent_on_the_guest": 8}, "lowest_empty_orbital": {"eV": 0.57, "percent_on_the_guest": 15}}, "0": {"nearest_atoms_Å": {"Ga": [2.42, 2.53], "As": [2.48, 2.5, 2.55], "Al": [2.5]}, "largest_move_of_a_host_atom_Å": 0.23, "the_cell's_moment_μB": 0, "highest_filled_orbital": {"eV": 0.08, "percent_on_the_guest": 10}, "lowest_empty_orbital": {"eV": 1.98, "percent_on_the_guest": 2}}}}, "DD-RSH-CAM": {"moments_and_shares": "Hirshfeld's and Voronoi's, in our DFT code", "by_charge": {"+2": {"is_settled": false, "nearest_atoms_Å": {"As": [2.44, 2.48, 2.49], "Ga": [2.51, 2.57], "Al": [2.54]}, "the_cell's_moment_μB": 0, "highest_filled_orbital": {"eV": -0.27, "percent_on_the_guest": 2}, "lowest_empty_orbital": {"eV": 0.46, "percent_on_the_guest": 11}}, "+1": {"is_settled": false, "nearest_atoms_Å": {"As": [2.47, 2.49, 2.49], "Ga": [2.49, 2.54], "Al": [2.51]}, "largest_move_of_a_host_atom_Å": 0.2, "the_cell's_moment_μB": 1, "highest_filled_orbital": {"eV": -0.02, "percent_on_the_guest": 7}, "lowest_empty_orbital": {"eV": 0.62, "percent_on_the_guest": 14}}, "0": {"nearest_atoms_Å": {"Ga": [2.42, 2.53], "As": [2.48, 2.5, 2.54], "Al": [2.5]}, "the_cell's_moment_μB": 0, "highest_filled_orbital": {"eV": 0.06, "percent_on_the_guest": 9}, "lowest_empty_orbital": {"eV": 2.1, "percent_on_the_guest": 2}}}}}, "structure": {"host": {"relaxed_in": "r²SCAN", "relaxed_by": "our DFT code", "cell": {"a": 11.34}, "sites": [["Ga", "4a", 0, 0, 0], ["Ga", "24g", 0.0002, 0.25, 0.25], ["Al", "4b", 0.5, 0.5, 0.5], ["As", "16e", 0.3751, 0.3751, 0.3751], ["As", "16e", 0.875, 0.875, 0.875]], "starting_structure": "an ordered model of a disordered alloy, made by putting other elements into a structure from the Materials Project or the Crystallography Open Database and relaxing it with the learned potential PET-OMat"}, "defect_in_r²SCAN": {"supercell_vectors_Å": [[0.0, 11.34, 0.0], [-11.34, 0.0, 0.0], [0.0, 0.0, 11.34]], "the_16_nearest_atoms_from_the_guest_by_charge_Å": {"+1": [["As", -2.18, -0.83, 0.85], ["Ga", 2.33, 0.63, -0.57], ["As", 0.76, 2.19, 0.93], ["As", 0.81, -0.9, -2.19], ["Al", -0.61, 0.63, 2.35], ["Ga", -0.59, -2.37, -0.66], ["As", -2.01, 2.0, -1.98], ["Ga", -0.63, 0.6, -3.47], ["Ga", -0.63, 3.49, -0.59], ["Ga", -3.51, 0.62, -0.6], ["Ga", 2.2, -2.21, 2.24], ["As", 3.67, -0.83, 0.84], ["As", 0.81, -3.68, 0.84], ["As", 0.8, -0.82, 3.7], ["As", 3.63, 2.05, -2.03], ["As", -2.09, -3.67, -2.03]], "0": [["Ga", -0.62, -2.22, -0.71], ["As", -2.23, -0.64, 0.9], ["Al", -0.68, 0.78, 2.28], ["As", 0.91, -0.67, -2.24], ["Ga", 2.3, 0.79, -0.66], ["As", 0.8, 2.28, 0.83], ["As", -2.03, 2.13, -2.01], ["Ga", -0.62, 0.75, -3.5], ["Ga", -3.52, 0.76, -0.61], ["Ga", 2.16, -2.04, 2.17], ["Ga", -0.63, 3.61, -0.62], ["As", 0.78, -3.56, 0.79], ["As", 0.77, -0.65, 3.65], ["As", 3.65, -0.66, 0.79], ["As", -2.1, -3.51, -2.09], ["Ga", -3.47, -2.2, 2.28]]}}}, "notes": {"on all the methods": ["Charges from +4 to 0 were calculated, in a supercell of 64 atoms whose images lie 11.3 Å apart. There, at one mean-value k-point, away from Γ, VASP relaxed 145 defect structures with PBEsol, and then, with r²SCAN, the best at each charge that the defect held. A relaxation stops, often at its first step in the second functional, once it is predicted to gain under 4 meV more in the first or 8 meV in the second (16 after its first step), and that gain is counted. One that runs out of steps may have up to 50 meV left. The size correction (after Kumagai and Oba) uses a static permittivity of 13.1. Of the structures in PBEsol, 96 began from random places, at charges of +4, +3, +2, +1 and 0, and 17 of these came to no usable end. An earlier best structure at each such charge was also relaxed further in PBEsol, towards a tolerance of 0.2 meV. Where PBEsol left other forms near the best there, the lowest few were relaxed in r²SCAN too. Last, four in PBEsol began from the best structure of a nearby charge. That stage found no clearly lower state that is counted. Since the first supercell's size can decide between close structures, one more of them, at a charge of 0, was relaxed in r²SCAN in a larger one too. No clearly lower state came of that.", "Only its likeliest places and some random ones were calculated, so a lower one may have been missed.", "A guest that takes a host atom's site, and leaves that atom between the others, can count as this defect too, but the search often misses such forms. The values aren't compared with those of the two as separate defects, which may cost less.", "Only the nearest neighbours are listed, so longer bonds may be left out.", "Every value leaves out spin–orbit coupling, which in r²SCAN narrows the host's gap by 0.10 eV (10%). It is strong in the 5d shell of Pt, so any level or spin that involves that shell is less sure.", "The host was relaxed with its symmetry kept. On a coarser k-mesh that both codes took, VASP's gap with the supercell's PAW files differs from our DFT code's in HSE06 by −0.015 eV (−1.0%), and in DD-RSH-CAM by −0.066 eV (−3.8%). The conduction-band bottom is set by our DFT code's gap, so depths below it from VASP's cells would change by as much against VASP's own.", "DD-RSH-CAM's share of exact exchange comes from the electronic permittivity in r²SCAN, and wasn't made self-consistent. Fitted to the screening in the random-phase approximation on r²SCAN's bands, its inverse range is 1.20 Å⁻¹.", "The search can still miss a lower structure. In 91 settled defects of a random sample, twelve further random starting structures at each charge that they held lowered the least energy at some Fermi level by over 0.1 eV in 11, in r²SCAN's first supercell. The median of those falls was 0.4 eV (17% of the gap), and the largest 1.9 eV. Counting unstable charges too, 27 of 424 states fell by over 0.1 eV. This record's search had one more round than was tested there, and how often that still misses a structure wasn't measured.", "To scale any error here, 0.1 eV is 6.7% of this crystal's gap in HSE06. The tests and other runs of ours that the methods' notes cite mostly used earlier builds of the programs."], "on r²SCAN": ["Aligned by the mean electrostatic potential, HSE06's valence-band top lies 0.17 eV below r²SCAN's, and its conduction-band bottom 0.25 eV above r²SCAN's, whose gap is 1.06 eV with the supercell's settings. Unless it is said below, a deep level stays put while those edges move, so its depth changes by that edge's shift.", "With r²SCAN, VASP also relaxed the states that are stable or nearly so in a larger supercell, of 128 atoms whose images lie 16.0 Å apart, and corrected them likewise. That changed their energies by −0.06 eV at +2, −0.01 eV at +1 and +0.04 eV at 0. In that cell they and the perfect crystal were last relaxed with four k-points in place of one, which by itself changed their energies by up to 0.06 eV, except that a state with a trapped or a widely spread carrier kept one, and takes that change from a state without it. The results include those changes, while the structures and the relaxation that follows a capture are the first cell's. Any other charge takes the change of the nearest one that was repeated. Counting from the valence-band top, the first cell alone gave no level in the gap. A still larger cell might move (+1/0) by up to as much again, either way.", "At a charge of +1 the hole has a wide orbital made of the band's own states, so that hole's energy is counted from the valence-band top, and moves with it from r²SCAN to HSE06.", "At a charge of +1, with one unpaired electron and 40% of the atoms' spin on one Pt and one As, it has 2 Ga at 2.48 to 2.53 Å, 3 As at 2.50 Å and 1 Al at 2.51 Å. At a charge of 0, it has 2 Ga at 2.42 to 2.52 Å, 3 As at 2.49 to 2.55 Å and 1 Al at 2.50 Å.", "These energies put the crystal 2 meV per atom above its competing phases of other formulas, which is within the functional's error, so it is taken as level with them, which narrows the chemical potentials' range or fixes them. From its element at 0 K, whatever else that would form, it costs 1.24 eV less.", "The following capture's numbers are only for information, and aren't settled, since a carrier has a wide orbital, which so small a cell confines. At a charge of +1 the defect can capture an electron from the conduction-band bottom, which frees 1.33 eV. The atoms then move, by 2.7 amu^½ Å in mass-weighted distance, and give 0.14 eV to phonons, so the emission peaks at 1.19 eV. By the forces that set off that motion, the phonons' mean energy is 24 meV, and so the Huang–Rhys factor is 5.8. That makes the band 0.14 eV wide at half its height in the cold, and 0.21 eV at 300 K. The two states' parabolas cross 2.6 eV up, which is the classical barrier to capture without light. Any error in HSE06's gap passes into these energies.", "Where Pt has a partly filled d or f shell, its levels are less sure, since r²SCAN misplaces such a shell. No run was made at a negative charge, since the search stops where PBEsol shows no level of the defect's own for more electrons, so such a state isn't ruled out.", "With the Fermi level at the valence-band top, the formation energy is 3.96 eV at a charge of +4, 3.38 eV at +3 and 2.89 eV at +2. By these runs those charges are never stable, and in a larger cell the defect may not keep them.", "The chemical potentials rest on energies at 0 K in r²SCAN, by our DFT code, of the elements, the host and any competing phases, each relaxed within its symmetry and searched for lower magnetic states in small cells. Those phases were picked from lists of known and predicted crystals by earlier calculations and learned potentials' estimates, so one may have been missed. Unmeasured cells that seem to be only the host with a little of the guest weren't counted."], "on HSE06": ["Our DFT code then relaxed the perfect cell and five of the defect's structures in HSE06, on the same lattice. The perfect cell's atoms hardly moved. The valence-band top and the gap of 1.48 eV are HSE06's by our DFT code for the crystal's own cell, whose atoms were relaxed likewise, but on a k-mesh and with its symmetry kept. That hardly changed the gap.", "A carrier that is widely spread in r²SCAN isn't shown to be localised in the hybrid. In so small a cell such a hole's exchange with itself and the size correction tend to make its level too deep, and it may really be shallow. The levels beside a charge of +1 aren't settled.", "At each structure's end our DFT code searched for a lower electronic state, with the net spin free. The atoms were held in that search, so it can miss a state that is lower only once they have moved. For the states that count it found none more than 0.03 eV lower.", "With r²SCAN, VASP also relaxed the states that are stable or nearly so in a larger supercell, of 128 atoms whose images lie 16.0 Å apart, and corrected them likewise. That changed their energies by −0.06 eV at +2, −0.01 eV at +1 and +0.04 eV at 0. In that cell they and the perfect crystal were last relaxed with four k-points in place of one, which by itself changed their energies by up to 0.06 eV, except that a state with a trapped or a widely spread carrier kept one, and takes that change from a state without it. HSE06 wasn't run in that cell, and its energies at those charges are given the same changes. A still larger cell might move a level by up to as much again, either way. Any other charge takes the change of the nearest one that was repeated.", "As the Fermi level rises through the gap, the defect's charge goes from +1 to 0. (+1/0) isn't settled, and came out 0.27 eV above the valence-band top and 1.21 eV below the conduction-band bottom. No negative state was found to be stable in the gap.", "Counting from the valence-band top, the study from r²SCAN's energies, in the same gap, has (+1/0) at 0.16 eV.", "At a charge of +1, with one unpaired electron and 47% of the atoms' spin on two As and one Pt, it has 3 As at 2.49 Å, 2 Ga at 2.49 to 2.54 Å and 1 Al at 2.51 Å. At a charge of 0, it has 2 Ga at 2.42 to 2.53 Å, 3 As at 2.48 to 2.55 Å and 1 Al at 2.50 Å.", "The defect's own relaxation in HSE06 gained 0.03 eV at +4, 0.01 eV at +3, 0.02 eV at +2, 0.01 eV at +1 and 0.00 eV at 0.", "The following capture's numbers are only for information, and aren't settled, since its level isn't. At a charge of +1 the defect can capture an electron from the conduction-band bottom, which frees 1.21 eV. The atoms then move, by 2.7 amu^½ Å in mass-weighted distance, and give 0.16 eV to phonons, so the emission peaks at 1.05 eV. By the forces that set off that motion, the phonons' mean energy is 25 meV, and so the Huang–Rhys factor is 6.5. That makes the band 0.15 eV wide at half its height in the cold, and 0.22 eV at 300 K. The two states' parabolas cross 1.7 eV up, which is the classical barrier to capture without light. Any error in HSE06's gap passes into these energies.", "Where Pt has a partly filled d or f shell, its levels are less sure, since its starting structures and spins come from semilocal functionals, and a hybrid too can misplace such a shell. No run was made at a negative charge, since the search stops where PBEsol shows no level of the defect's own for more electrons, so such a state isn't ruled out."], "on DD-RSH-CAM": ["Our DFT code then relaxed the perfect cell and five of the defect's structures in DD-RSH-CAM, on the same lattice. The perfect cell's atoms moved by up to 0.01 Å, which gained 0.00 eV, and the defect's structures were given the same moves beforehand. The valence-band top and the gap of 1.71 eV are DD-RSH-CAM's by our DFT code for the crystal's own cell, whose atoms were relaxed likewise, but on a k-mesh and with its symmetry kept. That hardly changed the gap. DD-RSH-CAM's share of exact exchange falls from 100% at short range to 9% at long range, which is the inverse of the crystal's electronic permittivity, and is half way between at 0.4 Å.", "A carrier is widely spread in the hybrid. In so small a cell such a hole's exchange with itself and the size correction tend to make its level too deep, and it may really be shallow. The levels beside a charge of +1 aren't settled. The levels beside a charge of +2 aren't settled.", "A charge of +2 isn't counted, since its last carriers are probably the band's own, which only so small a cell holds near the defect.", "At each structure's end our DFT code searched for a lower electronic state, with the net spin free. The atoms were held in that search, so it can miss a state that is lower only once they have moved. For the states that count it found none more than 0.03 eV lower.", "With r²SCAN, VASP also relaxed the states that are stable or nearly so in a larger supercell, of 128 atoms whose images lie 16.0 Å apart, and corrected them likewise. That changed their energies by −0.06 eV at +2, −0.01 eV at +1 and +0.04 eV at 0. In that cell they and the perfect crystal were last relaxed with four k-points in place of one, which by itself changed their energies by up to 0.06 eV, except that a state with a trapped or a widely spread carrier kept one, and takes that change from a state without it. DD-RSH-CAM wasn't run in that cell, and its energies at those charges are given the same changes. A still larger cell might move a level by up to as much again, either way. Any other charge takes the change of the nearest one that was repeated.", "As the Fermi level rises through the gap, the defect's charge seems to go from +2 to +1, then 0. (+2/+1) isn't settled, and came out 0.01 eV above the valence-band top and 1.70 eV below the conduction-band bottom. (+1/0) isn't settled, and came out 0.30 eV above the valence-band top and 1.41 eV below the conduction-band bottom. No negative state was found to be stable in the gap.", "Counting from the valence-band top, the study from r²SCAN's energies, in HSE06's gap of 1.5 eV, has (+1/0) at 0.16 eV. That puts (+1/0) 1.33 eV below HSE06's conduction-band bottom.", "At a charge of +2, it has 3 As at 2.44 to 2.49 Å, 2 Ga at 2.51 to 2.57 Å and 1 Al at 2.54 Å. At a charge of +1, with one unpaired electron and 45% of the atoms' spin on two As and one Pt, it has 3 As at 2.49 Å, 2 Ga at 2.49 to 2.54 Å and 1 Al at 2.51 Å. At a charge of 0, it has 2 Ga at 2.42 to 2.53 Å, 3 As at 2.48 to 2.54 Å and 1 Al at 2.50 Å.", "At a charge of +4 it can rearrange, but the best such structure that was found misses being stable by 0.79 eV where it comes nearest: it has 3 As at 2.44 Å and 3 Ga at 2.58 Å.", "The defect's own relaxation in DD-RSH-CAM gained 0.01 eV at +4, 0.01 eV at +3, 0.01 eV at +2, 0.01 eV at +1 and 0.01 eV at 0. At a charge of +2 a carrier has a wide orbital, which in so small a cell gains up to 0.15 eV too much by exchange with itself, so it may be bound that much less.", "The following capture's numbers are only for information, and aren't settled, since its level isn't. At a charge of +1 the defect can capture an electron from the conduction-band bottom, which frees 1.41 eV. The atoms then move, by 2.6 amu^½ Å in mass-weighted distance, and give 0.14 eV to phonons, so the emission peaks at 1.27 eV. By the forces that set off that motion, the phonons' mean energy is 26 meV, and so the Huang–Rhys factor is 5.6. That makes the band 0.14 eV wide at half its height in the cold, and 0.21 eV at 300 K. The two states' parabolas cross 2.8 eV up, which is the classical barrier to capture without light. Any error in DD-RSH-CAM's gap passes into these energies.", "Where Pt has a partly filled d or f shell, its levels are less sure, since its starting structures and spins come from semilocal functionals, and a hybrid too can misplace such a shell. No run was made at a negative charge, since the search stops where PBEsol shows no level of the defect's own for more electrons, so such a state isn't ruled out. That near the valence-band top, and at so high a charge, (+2/+1) may not lie in the gap at all, given the error of the correction for the cell's size."]}, "run_times": ["HSE06 single point, with a search for lower states, in our DFT code, 2 runs (64 to 65 atoms): 311 to 681 s each on 8 vCPUs (Intel Xeon).", "HSE06 relaxation, with a search for lower states, in our DFT code, 7 runs (64 to 65 atoms): 155 to 2,066 s each on 8 vCPUs (AMD EPYC, Intel Xeon).", "HSE06 band edges of the host in our DFT code, 2 runs (16 atoms): 21 to 26 s each on 16 vCPUs (AMD EPYC).", "HSE06 relaxation of the host's own cell in our DFT code (16 atoms): 37 s on 16 vCPUs (Intel Xeon).", "DD-RSH-CAM single point, with a search for lower states, in our DFT code, 2 runs (64 to 65 atoms): 230 to 971 s each on 8 vCPUs (Intel Xeon).", "DD-RSH-CAM relaxation, with a search for lower states, in our DFT code, 7 runs (64 to 65 atoms): 495 to 967 s each on 8 vCPUs (AMD EPYC, Intel Xeon).", "DD-RSH-CAM band edges of the host in our DFT code, 2 runs (16 atoms): 25 to 32 s each on 16 vCPUs (AMD EPYC).", "DD-RSH-CAM relaxation of the host's own cell in our DFT code (16 atoms): 61 s on 8 vCPUs (AMD EPYC).", "HSE06 single point of a reference in our DFT code (1 atoms): 9 s on 8 vCPUs (AMD EPYC).", "r²SCAN single point, with a search for lower states, in our DFT code, 3 runs (64 to 65 atoms): 72 to 115 s each on 8 vCPUs (AMD EPYC).", "r²SCAN single point of a reference in our DFT code (1 atoms): 3 s on 8 vCPUs (AMD EPYC)."]}